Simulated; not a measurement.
{"formula": "BaZnAsF", "space_group": "P4/nmm", "property": "point defect", "of": {"defect": "As vacancy"}, "method": {"name": "HSE06 supercell at one k-point, with the atoms held where r²SCAN left them after a search in PBEsol, and corrected for its size", "program": "VASP 6.6.1, with our DFT code for the band gap and the permittivities, and pydefect 0.10.1 for the correction", "known_error": "Seven anion vacancies' levels were 0.5 eV from measured ones on average."}, "notes": ["Charges from +3 to −1 were calculated, in a supercell of 48 atoms whose images lie 9.5 Å apart. There, at one mean-value k-point, away from Γ, VASP relaxed 13 defect structures with PBEsol, and then, with r²SCAN, the best at each charge that the defect held. A relaxation stops, often at its first step in the second functional, once it is predicted to gain under 4 meV more in the first or 8 meV in the second, and that gain is counted. One that runs out of steps may have up to 50 meV left. The size correction (after Kumagai and Oba) uses a static permittivity of 13.5 to 17.8 by axis.", "A shallow level's depth isn't the hybrid's own, since the model takes its mass and permittivity from the study in r²SCAN."], "caution": "Some of these results are doubtful; see the notes after them.", "values": {"host_band_gap_eV": 1.01, "stable_charges": [2, 1, 0], "transition_levels": [{"charges": "+2/+1", "above_valence_band_eV": 0.01, "below_conduction_band_eV": 1.0}, {"charges": "+1/0", "above_valence_band_eV": 0.99, "below_conduction_band_eV": 0.01, "kind": "shallow donor"}]}, "structure": {"origin_choice": 2, "cell": {"a": 4.234, "c": 9.566}, "sites": [["Ba", "2c", 0.25, 0.25, 0.3366], ["Zn", "2a", 0.75, 0.25, 0], ["As", "2c", 0.25, 0.25, 0.8455], ["F", "2b", 0.75, 0.25, 0.5]], "relaxed_in": "r²SCAN", "starting_structure": "a calculated one from the Materials Project"}, "ground_state": {"method": "r²SCAN", "program": "our DFT code", "energy_above_hull_meV_per_atom": 0, "magnetic_order": "none"}, "notes_on_the_results": {"notes": ["VASP then ran HSE06 on five of the defect's structures and on the perfect cell, with the atoms held. Those are the states that were stable in r²SCAN or might become so, and the hybrid hasn't tested any other charge. The valence-band top is the perfect cell's highest level, moved by r²SCAN's step from its k-point to the true top, and the gap of 1.0 eV is HSE06's by our DFT code.", "As the Fermi level rises through the gap, the defect's charge goes from +2 to +1, then 0. (+2/+1) lies 0.01 eV above the valence-band top and 1.00 eV below the conduction-band bottom. (+1/0) is shallow: no deeper state of its electron was found, and a hydrogen-like model with a calculated band mass of 0.23 free-electron masses binds it by roughly 0.012 eV. No negative state was found to be stable in the gap (though the crossing (+1/−1) lies only 0.14 eV inside the conduction band).", "Counting from the valence-band top, the study from r²SCAN's energies, in the same gap, has (+1/0) at 0.97 eV.", "At a charge of +2, with one unpaired electron, its 4 nearest Zn (at first 2.58 Å away) move about 0.15 Å outwards. At a charge of +1, its 4 nearest Zn (at first 2.58 Å away) move about 0.1 Å inwards.", "That near the valence-band top, and at so high a charge, (+2/+1) may not lie in the gap at all, given the error of the correction for the cell's size.", "The remaining notes are on the crystal's structure and ground state.", "At its size, the gap in r²SCAN is typically 20 to 40% too narrow, by our tests, and can be under half the real one."]}, "run_times": {"this_property": ["Our DFT code, r²SCAN single point (8 atoms, 64 k-points): 8 s on 4 vCPUs (AMD EPYC).", "Our DFT code, HSE06 single point (8 atoms, 147 k-points): 38 s on 16 vCPUs (AMD EPYC).", "Our DFT code, r²SCAN single point with band energies (8 atoms, 147 k-points, bands at 4 k-points): 7 s on 4 vCPUs (AMD EPYC).", "Our DFT code, r²SCAN DFPT Γ-point phonons, permittivity and Born charges with their ground state (8 atoms, 256 k-points, further k-points of its own for the field's response): 78 s on 16 vCPUs (AMD EPYC).", "pydefect, finite-size charge corrections, 18 runs: 2 to 3 s each on 4 vCPUs (AMD EPYC), summing to 52 s.", "Its runs, timed or not, include those on the perfect crystal, and the semilocal search for the defect's structures."]}}